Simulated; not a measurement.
{"formula": "YCu2Ge2", "space_group": "I4/mmm", "property": "surface energy and work function", "of": {"face": "(1 0 3)", "termination": "Cu, with Ge at 0.28 Å beneath it as cut"}, "method": {"name": "r²SCAN on a slab", "program": "dft", "known_error": "In our r²SCAN tests, work functions were 0.2 eV too low on average and up to 0.7 (37 faces of 16 crystals), and five elements' mean surface energies within 21% of measurement; compounds' are untested."}, "notes": ["The surface stress is rough: in our test on one face of a metal, it went from 0.8 to 1.9 N/m with the mesh and the thickness.", "The slab is bare and stoichiometric. A learned potential (PET-OMat) chose its cut and starting positions, from which r²SCAN relaxed it. A reconstruction may have been missed, and no other thickness was tried."], "values": {"surface_energy_J_per_m2": 1.05, "work_function_eV": 4.13, "tensile_surface_stress_averaged_over_directions_N_per_m": 0.5, "outer_atoms_move_out_from_slab_middle_A": {"Cu": -0.39}}, "structure": {"cell": {"a": 4.033, "c": 10.257}, "sites": [["Y", "2a", 0, 0, 0], ["Cu", "4d", 0, 0.5, 0.25], ["Ge", "4e", 0, 0, 0.3805]], "relaxed_in": "r²SCAN", "starting_structure": "a calculated one from the Materials Project", "slab": {"atoms": 30, "thickness_A": 15.6, "surface_cell": {"a": 4.03, "b": 8.18, "gamma": 104.3}}}, "ground_state": {"method": "r²SCAN", "program": "dft", "energy_above_hull_meV_per_atom": 0, "magnetic_order": "none"}, "notes_on_the_results": {"notes": ["The cut breaks 18.8 Y–Cu (3.26 Å), 12.5 Y–Ge (3.10 Å), 6.3 Cu–Cu (2.85 Å), 6.3 Cu–Ge (2.42 Å) and 3.1 Ge–Ge (2.45 Å) bonds per nm², for the two new faces together."]}, "run_times": {"this_property": ["The learned potential PET-OMat, first guess at the structure, which DFT may not use (5 atoms): 7 s on 4 vCPUs (Intel Xeon).", "The learned potential PET-OMat, screening and relaxations of candidate slabs, 3 runs (at most 112 atoms): from 41 s (1 face) to 2.8 min (13 faces) on 16 vCPUs (AMD EPYC), summing to 4.1 min.", "r²SCAN relaxation in a fixed cell, 5 runs (cell with vacuum): from 13 s (15 atoms, 81 k-points, 4 steps) to 98 s (40 atoms, 36 k-points, 5 steps) on 16 vCPUs (AMD EPYC), summing to 4.1 min.", "r²SCAN single point, 6 runs: from 31 s (10 atoms, 1,260 k-points) to 1.9 min (30 atoms, 98 k-points, cell with vacuum) on 16 vCPUs (AMD EPYC), summing to 6.0 min.", "r²SCAN single point, 4 runs: from 48 s (5 atoms, 2,548 k-points) to 63 s (5 atoms, 3,528 k-points) on 4 vCPUs (AMD EPYC), summing to 3.6 min.", "Together these used 4.0 vCPU-hours.", "These runs were for 5 cuts of its faces together."]}}